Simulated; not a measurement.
{"formula": "Ag2P3", "space_group": "C2/m", "property": "point defect", "of": {"defect": "Ge on P's site", "site": ["P", "4i", 0.32, 0, 0.0256]}, "method": {"name": "HSE06 supercell at one k-point, with the atoms held where r²SCAN left them after a search in PBEsol, and corrected for its size", "program": "VASP 6.6.1, with our DFT code for the band gap and the permittivities, and pydefect 0.10.1 for the correction", "known_error": "Only two deep acceptors' levels were checked, which were 0.06 and 0.13 eV deeper than measured."}, "notes": ["Charges from +1 to −1 were calculated, in a supercell of 50 atoms whose images lie 9.8 Å apart. There, at one mean-value k-point, away from Γ, VASP relaxed nine defect structures with PBEsol, and then, with r²SCAN, the best at each charge that the defect held. A relaxation stops, often at its first step in the second functional, once it is predicted to gain under 4 meV more in the first or 8 meV in the second, and that gain is counted. One that runs out of steps may have up to 50 meV left. The size correction (after Kumagai and Oba) uses a static permittivity of 13.4 to 17.9 by axis. Of two sites it is on the one that is lowest at a charge of −1, by 0.28 eV in PBEsol. Its other charges were started only there, and on another site its levels may differ.", "Only the nearest neighbours are listed, so longer bonds may be left out."], "caution": "Some of these results are doubtful; see the notes after them.", "values": {"host_band_gap_eV": 1.02, "stable_charges": [0, -1], "transition_levels": [{"charges": "0/-1", "above_valence_band_eV": null, "below_conduction_band_eV": null}]}, "structure": {"cell": {"a": 5.984, "b": 14.839, "c": 4.681, "beta": 109.64}, "sites": [["Ag", "4e", 0.25, 0.25, 0], ["Ag", "4h", 0, 0.1007, 0.5], ["P", "4i", 0.32, 0, 0.0256], ["P", "8j", 0.1698, 0.3814, 0.6846]], "relaxed_in": "r²SCAN", "starting_structure": "a calculated one, made by putting other elements into a structure from the Materials Project or the Crystallography Open Database and relaxing it with the learned potential PET-OMat"}, "ground_state": {"method": "r²SCAN", "program": "our DFT code", "energy_above_hull_meV_per_atom": 14, "magnetic_order": "none"}, "notes_on_the_results": {"notes": ["VASP then ran HSE06 on two of the defect's structures and on the perfect cell, with the atoms held. Those are the states that were stable in r²SCAN or might become so, and the hybrid hasn't tested any other charge. The valence-band top is the perfect cell's highest level, moved by r²SCAN's step from its k-point to the true top, and the gap of 1.0 eV is HSE06's by our DFT code.", "A carrier is widely spread in the hybrid. In so small a cell its exchange with itself and the size correction then make its level too deep, so that isn't settled. In our tests such acceptors came out 0.15 to 0.35 eV deeper than measured.", "As the Fermi level rises through the gap, the defect's charge goes from 0 to −1. (0/−1) isn't settled, and came out 0.45 eV above the valence-band top and 0.57 eV below the conduction-band bottom. No positive state was found to be stable in the gap.", "Counting from the valence-band top, the study from r²SCAN's energies, in the same gap, has (0/−1) shallow, about 0.032 eV from the valence-band top by a hydrogen-like model.", "At a charge of −1, it has 3 P at 2.35 to 2.39 Å and 2 Ag at 2.79 Å, where P had 3 P at 2.21 to 2.25 Å and 2 Ag at 2.96 Å. At a charge of 0, with one unpaired electron, it has 3 P at 2.37 Å and 2 Ag at 2.81 Å, where P had 3 P at 2.21 to 2.25 Å and 2 Ag at 2.96 Å.", "At a charge of 0 a carrier has a wide orbital, which in so small a cell gains up to 0.13 eV too much by exchange with itself, so it may be bound that much less.", "The remaining notes are on the crystal's structure and ground state.", "At its size, the gap in r²SCAN is typically 20 to 40% too narrow, by our tests, and can be under half the real one."]}, "run_times": {"this_property": ["Our DFT code, r²SCAN single point (10 atoms, 48 k-points): 8 s on 4 vCPUs (Intel Xeon Platinum 8488C).", "Our DFT code, HSE06 single point with band energies (10 atoms, 81 k-points, bands at 8 k-points): 2.7 min on 16 vCPUs (Intel Xeon).", "Our DFT code, r²SCAN single point with band energies (10 atoms, 108 k-points, bands at 4 k-points): 3 s on one H100 GPU.", "Our DFT code, r²SCAN DFPT Γ-point phonons, permittivity and Born charges with their ground state (10 atoms, 135 k-points, further k-points of its own for the field's response): 67 s on 16 vCPUs (AMD EPYC).", "pydefect, finite-size charge corrections, 9 runs: 2 to 3 s each on 4 vCPUs (AMD EPYC), summing to 26 s.", "Its runs, timed or not, include those on the perfect crystal, and the semilocal search for the defect's structures."]}}